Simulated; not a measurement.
{"formula": "Ba3Sb2F", "space_group": "Cmcm", "property": "plasma frequency and Fermi velocity", "method": {"name": "r²SCAN+rVV10", "program": "The DFT code and BoltzTraP2 26.3.1", "known_error": "In our tests on 28 metals, its plasma frequencies missed the measured ones by 13% in the median and were mostly too high, most of all in the magnets Fe and FeSn, at 1.7 and 2.6 times the measured."}, "notes": ["BoltzTraP2 interpolated the bands from 651 irreducible k-points. The sums over the Fermi surface are at 300 K, without spin–orbit coupling. The plasma frequency is Drude's, unscreened. All electrons are taken to have one mean free path λ, which isn't calculated. Correlations that make electrons heavier are left out."], "caution": "Some of these results are doubtful; see the notes after them.", "values": {"plasma_frequency_eV": 2.3, "rms_fermi_velocity_1e5_m_per_s": 4.89, "resistivity_times_mean_free_path_1e-16_ohm_m2": 52.0, "lowest_plasma_frequency_eV": 0.09, "highest_plasma_frequency_eV": 3.19, "resistivity_times_mean_free_path_along_best_axis_1e-16_ohm_m2": 33.3, "resistivity_times_mean_free_path_along_worst_axis_1e-16_ohm_m2": null}, "structure": {"cell": {"a": 4.586, "b": 24.308, "c": 7.396}, "sites": [["Ba", "4c", 0, 0.2143, 0.25], ["Ba", "8f", 0, 0.4137, 0.0159], ["Sb", "4c", 0, 0.0082, 0.25], ["Sb", "4c", 0, 0.8237, 0.25], ["F", "4c", 0, 0.6555, 0.25]], "relaxed_in": "r²SCAN+rVV10", "starting_structure": "a calculated one from the Alexandria database"}, "ground_state": {"method": "r²SCAN+rVV10", "program": "dft", "energy_above_hull_meV_per_atom": 65, "magnetic_order": "none"}, "notes_on_the_results": {"notes": ["The plasma frequency is 3.19 eV along c, 2.40 along a and 0.09 along b, with a root mean square of 2.30. On their own k-mesh, these sums have 0.29 states per eV and atom at the Fermi level.", "The resistivity times λ is 33.3 × 10⁻¹⁶ Ω m² along c, 36.3 along a and 16000 along b, with a harmonic mean of 52.0. A product of over 999 isn't given as a value, since it is only rough, and the k-mesh's noise can make it far too low.", "A plasma frequency under 0.2 eV may be mostly the k-mesh's noise."]}, "run_times": {"this_property": ["r²SCAN+rVV10 single point with band energies, 7 runs (12 atoms, 120 k-points): from 10 s (bands at 51 k-points) to 47 s (bands at 320 k-points) on 16 vCPUs, summing to 3.5 min.", "BoltzTraP2, band interpolation and Boltzmann transport, 4 runs (12 atoms, 5 bands): from 3 s (51 irreducible k-points) to 5 s (651 irreducible k-points) on 4 vCPUs (AMD EPYC), summing to 15 s.", "Together these used 58 vCPU-minutes."]}}